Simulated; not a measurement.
{"formula": "GaSiSe3", "space_group": "P-31m", "property": "orbital make-up of the electronic states", "method": {"name": "r²SCAN+rVV10, with Löwdin's projections of the states", "program": "our DFT code", "known_error": "In our tests on 61 crystals, our DFT code and VASP agreed within 0.05 eV on a centre and 1 point on a share nine times in ten, but another choice of orbitals often changes a share by 10 to 60% of itself, and typically moves a centre by 0.1 eV, or by 0.3 for an early metal's d and 0.7 for a metal's p."}, "notes": ["Our DFT code projects the states on free atoms' orbitals, made orthogonal by Löwdin's method, and our own script averages over energy, so counts and shares are approximate.", "A shell's centre is the mean energy of the middle 80% of its filled states, over all its element's atoms, and its marks are the means around their 10% and 90% points. Its count includes its share of the bonds, so a formally empty shell has one too.", "Energies are from the valence-band top, and states are counted down to −17 eV. A shell may have gaps between its marks, so its centre is a mean and needn't be a level. Weight in a distant band can pull a mark far out, and the centre too.", "The shares of the highest filled and the lowest empty state are means over any states that are degenerate with them. Those within 0.3 eV can differ, since a flatter band nearby can outweigh that state.", "The rest of the states lies in shells that aren't named, such as most elements' outer s, or in no orbital, as between the atoms.", "These states are calculated without spin–orbit coupling, which would split Se 4p.", "The remaining notes are on the crystal's structure and ground state.", "The gap in r²SCAN+rVV10 is typically 20 to 30% too narrow, by our tests."], "structure": {"cell": {"a": 6.315, "c": 6.682}, "sites": [["Ga", "2c", "1/3", "2/3", 0], ["Si", "2e", 0, 0, 0.1688], ["Se", "6k", 0.3505, 0, 0.2493]], "relaxed_in": "r²SCAN+rVV10", "starting_structure": "a calculated one from the Alexandria database"}, "values": {"filled_shells": {"Ga 4s": {"electrons_per_atom": 1.1, "centre_eV": -6.41, "lower_mark_eV": -12.1, "upper_mark_eV": -3.3}, "Ga 4p": {"electrons_per_atom": 1.7, "centre_eV": null, "lower_mark_eV": null, "upper_mark_eV": -1.5}, "Si 3p": {"electrons_per_atom": 2.4, "centre_eV": null, "lower_mark_eV": null, "upper_mark_eV": -1.3}, "Se 4p": {"electrons_per_atom": 4.4, "centre_eV": -2.54, "lower_mark_eV": -6.0, "upper_mark_eV": -0.6}}, "shares_within_0.3_eV_of_the_valence_band_top_percent": {"Se 4p": 82, "Si 3p": 10, "Ga 4p": 1, "Ga 4s": 1, "the rest": 6}, "shares_within_0.3_eV_of_the_conduction_band_bottom_percent": {"Ga 4s": 41, "Se 4p": 41, "Si 3p": 7, "Ga 4p": 1, "the rest": 10}, "shares_of_the_highest_filled_state_percent": {"Se 4p": 78, "Si 3p": 10, "Ga 4p": 2, "the rest": 9}, "shares_of_the_lowest_empty_state_percent": {"Ga 4s": 35, "Se 4p": 29, "Si 3p": 3, "the rest": 32}}, "ground_state": {"method": "r²SCAN+rVV10", "program": "our DFT code", "energy_above_hull_meV_per_atom": 58, "magnetic_order": "none"}, "notes_on_the_results": {"notes": ["Part of Ga 4p lies far down, among the s bands, which pull its lower mark down to −13.5 eV, and can pull its centre too, which comes out at −5.66 eV, so neither is given as a value.", "Part of Si 3p lies far down, among the s bands, which pull its lower mark down to −13.0 eV, and can pull its centre too, which comes out at −5.09 eV, so neither is given as a value."]}, "run_times": {"this_property": ["Our DFT code, r²SCAN+rVV10 single point with density of states (10 atoms, 100 k-points, 900-point k-mesh for the density of states): 14 s on 16 vCPUs (AMD EPYC)."]}}